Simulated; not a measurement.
{"material": "amorphous Si₀.₈Mg₀.₂O₁.₈ on InGaP₂", "family": "amorphous insulators on silicon, germanium and other cubic channels", "design": {"channel": "InGaP2", "host": "Si", "guest": "Mg", "share": 0.2, "nitrogen": 0}, "what": "one periodic stack of amorphous Si₀.₈Mg₀.₂O₁.₈ and InGaP₂(001), with two interfaces", "formula": "Ga24In24Mg11O111P40Si44", "method": "A stack is periodic, with two abrupt interfaces on InGaP₂(001), and has no native oxide, interlayer, hydrogen or fixed charge. Both of the channel's faces end in Ga and In. The insulator has just enough extra anions to take the electrons of the faces' cut bonds. The channel is an unstrained, ordered cell of eight atoms, and not a random alloy. The insulator was melted and quenched between the faces by the learned potential PET-MAD, with every mass set to 25 u, under restraints that keep the channel whole, its back bonds free of anions, the anions apart and the film unpolarised. Then r²SCAN relaxed it for up to about eight steps at one k-point, with the channel's inner planes held, and lined up the two sides by the potentials at their atoms. The insulator's edges are medians over 6 cells of the glass alone, which PET-MAD quenched and r²SCAN relaxed. They are from PBE0 with 1/ε∞ of exact exchange, in one snapshot of PET-MAD's zero-point and 300 K vibrations. The channel's edges are HSE06's at r²SCAN's lattice, with the valence edge raised as spin–orbit coupling raises r²SCAN's. The code is our DFT code, but for the channel's lattice and spin–orbit shift and the glass's ε∞, which are VASP's.", "check_against_measurements": {"summary": "This method failed its check, against internal photoemission from one group on 12 channels and photoemission from seven groups on silicon. Between channels, a change in the insulator's conduction edge over the channel's valence edge was 0.68 eV off (root mean square), where 0.5 was allowed and predicting no change gives 0.70. A change of insulator was 0.69 eV off for electrons, against 0.64, and 0.87 for holes, against 0.92. Without silica, both were about twice as far off as predicting no change. Against internal photoemission, the conduction edges of insulators other than silica lay 0.5 eV too low on silicon, on average, and 0.5 eV too high on germanium. Barriers for holes were 0.7 eV too high on average, and Al₂O₃'s and HfO₂'s on silicon 0.9 to 2.3 eV too high. Nine of the alloy channels weren't compared, SiGe among them. The channel's gap, which the barrier for electrons subtracts, is unchecked, as are the density, the permittivity and the bonds.", "properties": {}}, "caveats": ["The potential feels no long-range field, and it sets where the ions near the interface end up, and so the interface's dipole. Melting eight pairs again in r²SCAN moved their mean barriers by up to 0.7 eV, and the standard errors leave that out.", "A stack has a gap if r²SCAN gives it over 0.3 eV at its one k-point. The others are averaged in, and the mean is unsound if they are the majority.", "By our own rule, a cell is partly crystallised if its cations' strongest Bragg peak is over half a perfect crystal's. Glassy ones have 0.15 to 0.4 of it, and some lie between.", "The hybrid's gaps of these glasses can miss those of real films by about 2 eV either way. Silica's is 9.9 eV against a measured 8.9 (Afanas'ev and Stesmans, 2000)."], "this_stack": {"electron_barrier_ev": 3.865, "hole_barrier_ev": 3.101, "r2scan_gap_at_one_k_point_ev": 1.887}, "mean_of_all_stacks": {"electron_barrier_ev": 3.381, "hole_barrier_ev": 3.585, "percent_with_a_gap": 100.0}, "partly_crystallised": false, "strongest_bragg_peak_of_the_cations": 0.2, "mean_atom_of_the_channel_faces": {"bonds_to_insulator_anions": 2.25, "bonds_to_insulator_cations": 0.125, "bonds_along_the_face": 0.0, "share_with_under_four_bonds": 0.0}, "largest_force_left_ev_angstrom": 0.255, "quench_ps": 14.4, "structure_from_learned_potential": {"lattice_angstrom": [[11.355, 0.0, 0.0], [0.0, 11.355, 0.0], [0.0, 0.0, 33.597]], "sites_fractional": [["Ga", 0.0069, 0.9994, 0.42], ["In", 0.2768, 0.2684, 0.4174], ["Ga", 0.9975, 0.4622, 0.4172], ["In", 0.2738, 0.77, 0.4239], ["Ga", 0.4893, 0.9892, 0.4301], ["In", 0.764, 0.2466, 0.4147], ["Ga", 0.4962, 0.5032, 0.4081], ["In", 0.7806, 0.7699, 0.4326], ["P", 0.1196, 0.3589, 0.3745], ["P", 0.3968, 0.1199, 0.3809], ["P", 0.1148, 0.8634, 0.3817], ["P", 0.3831, 0.6372, 0.3755], ["P", 0.6204, 0.3698, 0.3768], ["P", 0.8994, 0.122, 0.3751], ["P", 0.6223, 0.8712, 0.3876], ["P", 0.8862, 0.6195, 0.3867], ["Ga", 0.0014, 0.2463, 0.3336], ["In", 0.2489, 0.9995, 0.3396], ["Ga", 0.9991, 0.7449, 0.3389], ["In", 0.2496, 0.5018, 0.3368], ["Ga", 0.5001, 0.2457, 0.3364], ["In", 0.7478, 0.9954, 0.3398], ["Ga", 0.5081, 0.7574, 0.3382], ["In", 0.7542, 0.5064, 0.3379], ["P", 0.1144, 0.125, 0.2957], ["P", 0.3856, 0.375, 0.2957], ["P", 0.1144, 0.625, 0.2957], ["P", 0.3856, 0.875, 0.2957], ["P", 0.6144, 0.125, 0.2957], ["P", 0.8856, 0.375, 0.2957], ["P", 0.6144, 0.625, 0.2957], ["P", 0.8856, 0.875, 0.2957], ["Ga", 0.0, 0.0, 0.2535], ["In", 0.25, 0.25, 0.2535], ["Ga", 0.0, 0.5, 0.2535], ["In", 0.25, 0.75, 0.2535], ["Ga", 0.5, 0.0, 0.2535], ["In", 0.75, 0.25, 0.2535], ["Ga", 0.5, 0.5, 0.2535], ["In", 0.75, 0.75, 0.2535], ["P", 0.1144, 0.375, 0.2112], ["P", 0.3856, 0.125, 0.2112], ["P", 0.1144, 0.875, 0.2112], ["P", 0.3856, 0.625, 0.2112], ["P", 0.6144, 0.375, 0.2112], ["P", 0.8856, 0.125, 0.2112], ["P", 0.6144, 0.875, 0.2112], ["P", 0.8856, 0.625, 0.2112], ["Ga", 0.0, 0.25, 0.169], ["In", 0.25, 0.0, 0.169], ["Ga", 0.0, 0.75, 0.169], ["In", 0.25, 0.5, 0.169], ["Ga", 0.5, 0.25, 0.169], ["In", 0.75, 0.0, 0.169], ["Ga", 0.5, 0.75, 0.169], ["In", 0.75, 0.5, 0.169], ["P", 0.1144, 0.125, 0.1267], ["P", 0.3856, 0.375, 0.1267], ["P", 0.1144, 0.625, 0.1267], ["P", 0.3856, 0.875, 0.1267], ["P", 0.6144, 0.125, 0.1267], ["P", 0.8856, 0.375, 0.1267], ["P", 0.6144, 0.625, 0.1267], ["P", 0.8856, 0.875, 0.1267], ["Ga", 0.9992, 0.0034, 0.0847], ["In", 0.243, 0.2617, 0.0844], ["Ga", 0.0004, 0.5024, 0.0838], ["In", 0.251, 0.7521, 0.0834], ["Ga", 0.4969, 0.0038, 0.086], ["In", 0.7518, 0.2508, 0.0843], ["Ga", 0.4965, 0.5035, 0.0845], ["In", 0.7515, 0.7488, 0.0846], ["P", 0.1262, 0.4003, 0.0384], ["P", 0.3776, 0.1302, 0.0464], ["P", 0.1139, 0.885, 0.041], ["P", 0.3903, 0.633, 0.0405], ["P", 0.6138, 0.3767, 0.0435], ["P", 0.8903, 0.1284, 0.0392], ["P", 0.6267, 0.8918, 0.0471], ["P", 0.8859, 0.6234, 0.0408], ["Ga", 0.0203, 0.2547, 0.0044], ["In", 0.2417, 0.0205, 0.9992], ["Ga", 0.987, 0.77, 0.0002], ["In", 0.2481, 0.5395, 0.9884], ["Ga", 0.5102, 0.2306, 0.0042], ["In", 0.7486, 0.0096, 0.9949], ["Ga", 0.5207, 0.7635, 0.0055], ["In", 0.741, 0.5047, 0.9986], ["O", 0.3174, 0.3363, 0.5562], ["O", 0.2016, 0.5361, 0.88], ["O", 0.4835, 0.9455, 0.7407], ["Si", 0.4527, 0.4383, 0.4789], ["O", 0.5251, 0.7532, 0.5366], ["Si", 0.9101, 0.6743, 0.5117], ["O", 0.8372, 0.6933, 0.7483], ["O", 0.3819, 0.5011, 0.514], ["O", 0.5509, 0.0382, 0.9124], ["Mg", 0.1545, 0.3441, 0.7587], ["Si", 0.8024, 0.7492, 0.6308], ["O", 0.9333, 0.5102, 0.7209], ["O", 0.1896, 0.762, 0.9023], ["Mg", 0.6287, 0.0756, 0.552], ["O", 0.123, 0.511, 0.4454], ["Si", 0.7409, 0.7726, 0.7235], ["O", 0.9892, 0.3059, 0.7775], ["O", 0.9164, 0.4721, 0.578], ["O", 0.3906, 0.8787, 0.4476], ["O", 0.5463, 0.9501, 0.574], ["O", 0.0989, 0.8833, 0.5701], ["O", 0.5619, 0.0784, 0.9864], ["O", 0.7268, 0.7868, 0.5937], ["O", 0.8009, 0.484, 0.7873], ["O", 0.3073, 0.6174, 0.6513], ["O", 0.5733, 0.0182, 0.8091], ["O", 0.2009, 0.0421, 0.528], ["O", 0.4961, 0.8591, 0.9618], ["O", 0.8725, 0.9333, 0.4471], ["Si", 0.1339, 0.241, 0.9357], ["Si", 0.2306, 0.6699, 0.8684], ["O", 0.5274, 0.3564, 0.5913], ["O", 0.8863, 0.453, 0.8816], ["O", 0.7223, 0.8571, 0.834], ["O", 0.8194, 0.6071, 0.6329], ["Si", 0.1424, 0.617, 0.7853], ["Si", 0.3252, 0.0863, 0.6398], ["O", 0.0936, 0.2397, 0.4942], ["O", 0.0031, 0.5753, 0.793], ["O", 0.2626, 0.9399, 0.7188], ["Si", 0.4693, 0.7038, 0.8333], ["O", 0.3003, 0.272, 0.7812], ["O", 0.6973, 0.2038, 0.577], ["Si", 0.1411, 0.5925, 0.4839], ["O", 0.4072, 0.7861, 0.6899], ["O", 0.0026, 0.2959, 0.9489], ["Si", 0.0257, 0.7768, 0.591], ["O", 0.905, 0.1243, 0.4815], ["O", 0.3474, 0.035, 0.9512], ["Si", 0.2305, 0.5993, 0.6101], ["O", 0.6573, 0.2554, 0.8984], ["O", 0.015, 0.8378, 0.9501], ["O", 0.7319, 0.9818, 0.5133], ["O", 0.2668, 0.0113, 0.6038], ["O", 0.5034, 0.0713, 0.4775], ["Si", 0.4616, 0.9556, 0.7885], ["O", 0.51, 0.3133, 0.9578], ["O", 0.979, 0.897, 0.769], ["Si", 0.7051, 0.9977, 0.826], ["Mg", 0.8647, 0.2992, 0.9108], ["O", 0.4574, 0.1672, 0.5455], ["Si", 0.2473, 0.4014, 0.8766], ["Mg", 0.5376, 0.4369, 0.8476], ["O", 0.6149, 0.7067, 0.7331], ["O", 0.535, 0.6065, 0.669], ["O", 0.1829, 0.6949, 0.8236], ["Si", 0.4338, 0.6955, 0.6541], ["O", 0.7418, 0.3836, 0.9522], ["O", 0.8132, 0.8236, 0.9856], ["O", 0.7048, 0.4245, 0.5493], ["O", 0.7231, 0.8138, 0.9139], ["Si", 0.891, 0.5697, 0.7615], ["O", 0.5799, 0.4743, 0.9027], ["Si", 0.4417, 0.1807, 0.4973], ["Mg", 0.4867, 0.6211, 0.916], ["O", 0.3035, 0.1896, 0.479], ["Si", 0.0095, 0.4191, 0.6937], ["Si", 0.4213, 0.2686, 0.5799], ["O", 0.6489, 0.4787, 0.7271], ["O", 0.7059, 0.1028, 0.4452], ["O", 0.8908, 0.3149, 0.523], ["Si", 0.8622, 0.4776, 0.6227], ["O", 0.4186, 0.0072, 0.6654], ["O", 0.1555, 0.6866, 0.7431], ["Si", 0.4832, 0.9996, 0.9533], ["O", 0.2225, 0.5001, 0.7793], ["O", 0.586, 0.3768, 0.7957], ["O", 0.7672, 0.2881, 0.7512], ["Si", 0.0823, 0.2043, 0.8557], ["O", 0.9032, 0.1031, 0.7371], ["Si", 0.6728, 0.1115, 0.9071], ["Si", 0.8779, 0.5869, 0.8951], ["O", 0.8209, 0.6185, 0.9401], ["O", 0.1327, 0.0558, 0.4499], ["O", 0.9601, 0.2884, 0.7024], ["Si", 0.2693, 0.4736, 0.5525], ["Si", 0.7484, 0.7386, 0.9539], ["O", 0.482, 0.5784, 0.8135], ["Mg", 0.3799, 0.6839, 0.5188], ["Si", 0.5532, 0.5826, 0.7176], ["Mg", 0.94, 0.3889, 0.8275], ["O", 0.4519, 0.7654, 0.6135], ["O", 0.1556, 0.1763, 0.979], ["O", 0.8687, 0.5382, 0.5063], ["O", 0.2245, 0.1273, 0.6704], ["Mg", 0.6894, 0.8222, 0.5401], ["O", 0.1394, 0.3393, 0.8506], ["O", 0.0599, 0.9679, 0.6932], ["O", 0.1245, 0.6914, 0.6105], ["O", 0.7607, 0.9056, 0.7391], ["O", 0.9776, 0.4468, 0.6484], ["O", 0.103, 0.6488, 0.971], ["O", 0.7498, 0.3874, 0.6243], ["Mg", 0.0849, 0.8403, 0.7307], ["O", 0.2539, 0.6795, 0.4776], ["O", 0.0013, 0.6545, 0.8977], ["O", 0.3735, 0.4147, 0.437], ["O", 0.3715, 0.3924, 0.8551], ["O", 0.1584, 0.5074, 0.5222], ["O", 0.1468, 0.4303, 0.7057], ["O", 0.4505, 0.8219, 0.8073], ["O", 0.1699, 0.129, 0.7458], ["O", 0.5025, 0.3071, 0.4878], ["Si", 0.3968, 0.9214, 0.7037], ["O", 0.7701, 0.103, 0.942], ["Mg", 0.2596, 0.5624, 0.7154], ["O", 0.7978, 0.7484, 0.4946], ["Si", 0.4696, 0.836, 0.5715], ["O", 0.1975, 0.4669, 0.5978], ["Si", 0.7093, 0.7641, 0.8686], ["O", 0.7973, 0.6553, 0.8624], ["O", 0.3629, 0.5783, 0.9478], ["Si", 0.9538, 0.2568, 0.4863], ["O", 0.9441, 0.2344, 0.8589], ["O", 0.148, 0.1277, 0.8219], ["Si", 0.7951, 0.0329, 0.4745], ["O", 0.1228, 0.151, 0.899], ["O", 0.028, 0.6833, 0.4843], ["O", 0.5755, 0.7146, 0.8676], ["O", 0.728, 0.0663, 0.8665], ["O", 0.7575, 0.7794, 0.6757], ["O", 0.2277, 0.3426, 0.9222], ["O", 0.3852, 0.1996, 0.6196], ["Si", 0.6708, 0.3363, 0.5872], ["Si", 0.0794, 0.7273, 0.9302], ["O", 0.3308, 0.8554, 0.5527], ["O", 0.4247, 0.5405, 0.7334], ["O", 0.3151, 0.6115, 0.5696], ["O", 0.9356, 0.8093, 0.6257], ["Mg", 0.392, 0.4371, 0.7861], ["Si", 0.9032, 0.2425, 0.7442], ["Si", 0.1756, 0.122, 0.4898], ["Si", 0.6146, 0.3609, 0.9298], ["Si", 0.1664, 0.0468, 0.7056], ["Si", 0.6924, 0.4021, 0.7657], ["O", 0.918, 0.3341, 0.4456], ["O", 0.9495, 0.7154, 0.5553], ["O", 0.3446, 0.0358, 0.7948], ["O", 0.3714, 0.6922, 0.8689], ["Si", 0.8424, 0.4388, 0.5394], ["O", 0.6333, 0.6692, 0.974], ["Si", 0.8715, 0.98, 0.7598], ["O", 0.8084, 0.0402, 0.7983], ["Si", 0.2245, 0.9469, 0.5641], ["Si", 0.2492, 0.1406, 0.7872], ["O", 0.548, 0.5287, 0.4596]]}, "structure_after_r2scan": {"lattice_angstrom": [[11.355, 0.0, 0.0], [0.0, 11.355, 0.0], [0.0, 0.0, 33.597]], "sites_fractional": [["Ga", 0.9957, 0.9945, 0.4185], ["In", 0.2652, 0.2646, 0.4176], ["Ga", 0.9864, 0.4625, 0.4176], ["In", 0.2751, 0.7791, 0.4255], ["Ga", 0.4986, 0.9988, 0.4338], ["In", 0.7525, 0.2396, 0.4163], ["Ga", 0.4877, 0.5009, 0.4106], ["In", 0.7706, 0.7693, 0.4312], ["P", 0.1111, 0.3586, 0.3752], ["P", 0.3954, 0.121, 0.3828], ["P", 0.1117, 0.8618, 0.3818], ["P", 0.3795, 0.6384, 0.377], ["P", 0.6142, 0.3694, 0.3785], ["P", 0.8921, 0.1229, 0.3752], ["P", 0.6165, 0.8704, 0.3866], ["P", 0.8808, 0.6206, 0.386], ["Ga", 0.9982, 0.2443, 0.3335], ["In", 0.2484, 0.9986, 0.3405], ["Ga", 0.9974, 0.7428, 0.3387], ["In", 0.2474, 0.5002, 0.3379], ["Ga", 0.4973, 0.2446, 0.3369], ["In", 0.7446, 0.9922, 0.3395], ["Ga", 0.5057, 0.7546, 0.3383], ["In", 0.7505, 0.503, 0.3384], ["P", 0.1144, 0.125, 0.2957], ["P", 0.3856, 0.375, 0.2957], ["P", 0.1144, 0.625, 0.2957], ["P", 0.3856, 0.875, 0.2957], ["P", 0.6144, 0.125, 0.2957], ["P", 0.8856, 0.375, 0.2957], ["P", 0.6144, 0.625, 0.2957], ["P", 0.8856, 0.875, 0.2957], ["Ga", 0.0, 0.0, 0.2535], ["In", 0.25, 0.25, 0.2535], ["Ga", 0.0, 0.5, 0.2535], ["In", 0.25, 0.75, 0.2535], ["Ga", 0.5, 0.0, 0.2535], ["In", 0.75, 0.25, 0.2535], ["Ga", 0.5, 0.5, 0.2535], ["In", 0.75, 0.75, 0.2535], ["P", 0.1144, 0.375, 0.2112], ["P", 0.3856, 0.125, 0.2112], ["P", 0.1144, 0.875, 0.2112], ["P", 0.3856, 0.625, 0.2112], ["P", 0.6144, 0.375, 0.2112], ["P", 0.8856, 0.125, 0.2112], ["P", 0.6144, 0.875, 0.2112], ["P", 0.8856, 0.625, 0.2112], ["Ga", 0.0, 0.25, 0.169], ["In", 0.25, 0.0, 0.169], ["Ga", 0.0, 0.75, 0.169], ["In", 0.25, 0.5, 0.169], ["Ga", 0.5, 0.25, 0.169], ["In", 0.75, 0.0, 0.169], ["Ga", 0.5, 0.75, 0.169], ["In", 0.75, 0.5, 0.169], ["P", 0.1144, 0.125, 0.1267], ["P", 0.3856, 0.375, 0.1267], ["P", 0.1144, 0.625, 0.1267], ["P", 0.3856, 0.875, 0.1267], ["P", 0.6144, 0.125, 0.1267], ["P", 0.8856, 0.375, 0.1267], ["P", 0.6144, 0.625, 0.1267], ["P", 0.8856, 0.875, 0.1267], ["Ga", 0.9949, 0.005, 0.084], ["In", 0.2386, 0.2643, 0.0847], ["Ga", 0.999, 0.504, 0.0831], ["In", 0.2423, 0.7582, 0.0843], ["Ga", 0.4987, 0.0013, 0.0849], ["In", 0.7511, 0.2499, 0.084], ["Ga", 0.4986, 0.4992, 0.0862], ["In", 0.7433, 0.7561, 0.0828], ["P", 0.1232, 0.3993, 0.038], ["P", 0.3698, 0.1278, 0.0477], ["P", 0.1019, 0.8812, 0.0394], ["P", 0.3844, 0.6285, 0.0469], ["P", 0.6076, 0.372, 0.0437], ["P", 0.881, 0.1251, 0.0376], ["P", 0.6076, 0.8824, 0.0428], ["P", 0.8764, 0.6201, 0.0402], ["Ga", 0.0113, 0.2559, 0.0051], ["In", 0.2307, 0.0216, 0.0006], ["Ga", 0.962, 0.7712, 0.0], ["In", 0.2577, 0.5493, 0.9912], ["Ga", 0.4948, 0.2316, 0.0043], ["In", 0.7278, 0.0099, 0.9935], ["Ga", 0.4799, 0.7297, 0.9935], ["In", 0.7275, 0.5027, 0.9978], ["O", 0.2847, 0.337, 0.5569], ["O", 0.2093, 0.5264, 0.8832], ["O", 0.463, 0.9482, 0.7387], ["Si", 0.4312, 0.4362, 0.4805], ["O", 0.5003, 0.7503, 0.5366], ["Si", 0.8925, 0.6779, 0.5099], ["O", 0.8106, 0.6772, 0.744], ["O", 0.3534, 0.4983, 0.5141], ["O", 0.5296, 0.0369, 0.9109], ["Mg", 0.1222, 0.3244, 0.7548], ["Si", 0.7715, 0.7352, 0.6317], ["O", 0.9024, 0.4886, 0.7181], ["O", 0.1709, 0.7485, 0.8995], ["Mg", 0.5974, 0.0682, 0.5443], ["O", 0.1117, 0.5162, 0.4447], ["Si", 0.7086, 0.759, 0.7225], ["O", 0.9564, 0.287, 0.7759], ["O", 0.8791, 0.4927, 0.5777], ["O", 0.3987, 0.8828, 0.4485], ["O", 0.5326, 0.9433, 0.5735], ["O", 0.0746, 0.8862, 0.5743], ["O", 0.5435, 0.0816, 0.9847], ["O", 0.699, 0.7596, 0.5928], ["O", 0.769, 0.4692, 0.784], ["O", 0.2803, 0.6176, 0.6514], ["O", 0.5463, 0.0111, 0.8093], ["O", 0.1737, 0.0377, 0.5282], ["O", 0.4931, 0.8593, 0.9604], ["O", 0.8632, 0.9332, 0.4474], ["Si", 0.1184, 0.2366, 0.9357], ["Si", 0.2132, 0.6583, 0.8654], ["O", 0.5003, 0.3549, 0.5871], ["O", 0.852, 0.444, 0.8794], ["O", 0.7038, 0.8592, 0.8351], ["O", 0.7904, 0.5948, 0.6409], ["Si", 0.1114, 0.5973, 0.7828], ["Si", 0.2971, 0.0922, 0.6408], ["O", 0.0727, 0.2342, 0.4935], ["O", 0.9715, 0.5579, 0.79], ["O", 0.2432, 0.9329, 0.7176], ["Si", 0.4509, 0.6935, 0.8276], ["O", 0.2708, 0.257, 0.778], ["O", 0.665, 0.2013, 0.5673], ["Si", 0.1236, 0.6, 0.4828], ["O", 0.3915, 0.7857, 0.6886], ["O", 0.9893, 0.2957, 0.9493], ["Si", 0.9984, 0.7763, 0.5917], ["O", 0.8708, 0.1337, 0.4816], ["O", 0.33, 0.0251, 0.9514], ["Si", 0.2031, 0.5996, 0.6101], ["O", 0.62, 0.2563, 0.8977], ["O", 0.9992, 0.8088, 0.9487], ["O", 0.7135, 0.9728, 0.5113], ["O", 0.2403, 0.0221, 0.6038], ["O", 0.4936, 0.0743, 0.4847], ["Si", 0.4383, 0.9492, 0.7863], ["O", 0.4859, 0.3262, 0.9602], ["O", 0.9452, 0.8836, 0.7686], ["Si", 0.6798, 0.9972, 0.8254], ["Mg", 0.8463, 0.2937, 0.9119], ["O", 0.4159, 0.1613, 0.5487], ["Si", 0.2326, 0.3872, 0.8751], ["Mg", 0.5154, 0.4207, 0.845], ["O", 0.5856, 0.689, 0.7332], ["O", 0.5063, 0.5973, 0.6675], ["O", 0.1535, 0.6701, 0.8222], ["Si", 0.4096, 0.6921, 0.6533], ["O", 0.7177, 0.3841, 0.9501], ["O", 0.7984, 0.8245, 0.9827], ["O", 0.6817, 0.4232, 0.5434], ["O", 0.6934, 0.8024, 0.9129], ["Si", 0.8609, 0.5526, 0.7579], ["O", 0.5473, 0.4725, 0.9008], ["Si", 0.416, 0.1799, 0.5008], ["Mg", 0.4638, 0.6235, 0.908], ["O", 0.2838, 0.1821, 0.4791], ["Si", 0.9801, 0.4004, 0.6902], ["Si", 0.3887, 0.2697, 0.5808], ["O", 0.6166, 0.4618, 0.7239], ["O", 0.6823, 0.0857, 0.4418], ["O", 0.8842, 0.3237, 0.5254], ["Si", 0.8282, 0.4716, 0.6221], ["O", 0.3936, 0.0104, 0.6641], ["O", 0.1243, 0.6715, 0.7417], ["Si", 0.4676, 0.9968, 0.9524], ["O", 0.1908, 0.4807, 0.7765], ["O", 0.5591, 0.3587, 0.793], ["O", 0.7383, 0.2731, 0.7468], ["Si", 0.0591, 0.1988, 0.8561], ["O", 0.8695, 0.0849, 0.7332], ["Si", 0.6477, 0.1147, 0.9053], ["Si", 0.8602, 0.5777, 0.8936], ["O", 0.8079, 0.6158, 0.9385], ["O", 0.1163, 0.0499, 0.4499], ["O", 0.9387, 0.2681, 0.7007], ["Si", 0.2392, 0.4745, 0.5526], ["Si", 0.7326, 0.7338, 0.9529], ["O", 0.456, 0.564, 0.8107], ["Mg", 0.3602, 0.6765, 0.5196], ["Si", 0.5225, 0.5679, 0.7156], ["Mg", 0.9014, 0.3747, 0.8247], ["O", 0.4291, 0.7618, 0.6129], ["O", 0.1429, 0.1746, 0.9792], ["O", 0.8533, 0.5412, 0.504], ["O", 0.1953, 0.123, 0.6725], ["Mg", 0.6662, 0.8162, 0.5406], ["O", 0.1172, 0.3337, 0.8518], ["O", 0.0374, 0.9495, 0.692], ["O", 0.0965, 0.6902, 0.6113], ["O", 0.725, 0.8886, 0.7416], ["O", 0.9427, 0.4238, 0.6452], ["O", 0.1105, 0.6253, 0.9681], ["O", 0.7184, 0.3796, 0.6185], ["Mg", 0.0482, 0.8231, 0.73], ["O", 0.2377, 0.6867, 0.4783], ["O", 0.9939, 0.6215, 0.8977], ["O", 0.3604, 0.4113, 0.4373], ["O", 0.3516, 0.3715, 0.8509], ["O", 0.1318, 0.5158, 0.5219], ["O", 0.1166, 0.4168, 0.7022], ["O", 0.4303, 0.8116, 0.802], ["O", 0.1354, 0.1093, 0.7468], ["O", 0.4771, 0.3058, 0.4921], ["Si", 0.3766, 0.9211, 0.7017], ["O", 0.7472, 0.1098, 0.94], ["Mg", 0.2294, 0.548, 0.7129], ["O", 0.7782, 0.7485, 0.4931], ["Si", 0.4474, 0.8346, 0.5714], ["O", 0.1663, 0.4684, 0.5977], ["Si", 0.6909, 0.7585, 0.8668], ["O", 0.7885, 0.6577, 0.8615], ["O", 0.3873, 0.6346, 0.9578], ["Si", 0.9339, 0.2602, 0.4873], ["O", 0.9212, 0.2286, 0.8594], ["O", 0.1247, 0.1203, 0.8229], ["Si", 0.7767, 0.027, 0.4733], ["O", 0.0998, 0.1458, 0.8996], ["O", 0.0097, 0.6897, 0.4822], ["O", 0.5598, 0.7026, 0.8612], ["O", 0.7026, 0.0744, 0.8642], ["O", 0.7211, 0.7776, 0.675], ["O", 0.2184, 0.3312, 0.9213], ["O", 0.3545, 0.2109, 0.6228], ["Si", 0.6422, 0.3322, 0.5801], ["Si", 0.0696, 0.7011, 0.9293], ["O", 0.3076, 0.8591, 0.5552], ["O", 0.3938, 0.5267, 0.7313], ["O", 0.2893, 0.6103, 0.5702], ["O", 0.9032, 0.7979, 0.626], ["Mg", 0.362, 0.4186, 0.784], ["Si", 0.8737, 0.2242, 0.7414], ["Si", 0.1545, 0.1173, 0.4897], ["Si", 0.588, 0.3637, 0.9291], ["Si", 0.1402, 0.032, 0.7054], ["Si", 0.6625, 0.3854, 0.7619], ["O", 0.9017, 0.3376, 0.4465], ["O", 0.9297, 0.7218, 0.5533], ["O", 0.3179, 0.023, 0.7945], ["O", 0.3528, 0.6911, 0.8639], ["Si", 0.8207, 0.4455, 0.5376], ["O", 0.628, 0.6599, 0.9763], ["Si", 0.8382, 0.9669, 0.7587], ["O", 0.7809, 0.0374, 0.7964], ["Si", 0.1994, 0.949, 0.5658], ["Si", 0.2209, 0.1265, 0.7865], ["O", 0.5303, 0.5255, 0.4631]]}, "definitions": "The barrier for holes is the channel's valence edge less the insulator's, and that for electrons is the insulator's conduction edge less the channel's. By our own rule, the glass's valence edge passes over one filled level for every 20 anions, which in oxides usually puts it 0.2 to 0.7 eV under the highest, and with nitrogen can put it further. Its conduction edge passes over up to as many empty levels that are spread over fewer than ten atoms.", "run_times": ["r²SCAN and HSE06 on the channel's crystal in our DFT code (8 atoms): 85 s on 16 vCPUs (Intel Xeon).", "melt, quench and vibrations of the glass with PET-MAD, 6 runs (112 atoms): 4,597 to 8,632 s each on 4 vCPUs (AMD EPYC).", "r²SCAN relaxation of the glass in our DFT code, 6 runs (112 atoms): 106 to 1,488 s each on 16 vCPUs (AMD EPYC, Intel Xeon).", "levels of the glass in our DFT code, once with HSE06 and twice with dielectric-dependent PBE0, 6 runs (112 atoms): 199 to 477 s each on 16 vCPUs (AMD EPYC, Intel Xeon).", "melt and quench of the insulator on the channel with PET-MAD, 10 runs (254 atoms): 724 to 1,937 s each on 16 vCPUs (AMD EPYC, Intel Xeon).", "r²SCAN relaxation of the stack in our DFT code, 10 runs (254 atoms): 180 to 504 s each on 16 vCPUs (AMD EPYC)."]}